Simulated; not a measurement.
{"property": "binding of a point defect to a dislocation", "host": "Si", "host_structure": "diamond-cubic", "dislocation": "perfect screw dislocation", "burgers_vector": "1/2⟨110⟩, 3.85 Å long", "line": "⟨110⟩", "form": "glide set, reconstructed with a double period, which in r²SCAN lies 0.08 eV/Å above the lowest form found", "defect": "Bi in place of Si", "series": ["Substitutes for Si, and its vacancy, at the perfect screw dislocation (glide set) in Si, by defect", "Bi in place of Si at the dislocations of Si, by dislocation", "Substitutional Bi at the perfect screw dislocation (glide set) in diamond-cubic elements, by host"], "definition": "The defect's energy in the perfect crystal less that at its best place found at the core, each over the same cell without it, so that a positive value means attraction. The defect is defined by the atoms added and removed, and may take any shape. The main value has the Fermi level at the middle of each method's own gap, and on each side the charge that HSE06 makes stable there, among those found. The cores' own bands keep their filling.", "cell": "A periodic cell of 576 atoms, 15.4 Å long along the line, has two straight dislocations of opposite sign. Each lies 19 Å from the nearest other, and the cell was strained to cancel its mean stress, except along the line. They were begun undissociated, and the cell is too small for widely split partials. One dislocation takes the defect.", "method": "Plane-wave PAW DFT in our DFT code, at 0 K, with no vibrations or spin–orbit coupling. Every run has a cutoff of 330 eV (the middle of its fade, and below the program's default for many elements) and Gaussian smearing of 0.01 eV. r²SCAN relaxed the structures, at its own lattice. The values in HSE06 and a dielectric-dependent r²SCAN hybrid (8.5% exact exchange, which is 1/ε∞ in r²SCAN) are single points on those. Each supercell's energy follows our DFT code's search for lower electronic states, magnetic ones included. The reference is a perfect supercell of 576 atoms with the same length along the line. Forces are under 0.02 eV/Å, at the k-point (¼, ¼, ¼). Charged cells have Kumagai and Oba's correction, with r²SCAN's static permittivity (a mean of 11.7), and the two cells are aligned by the potential at the atoms farthest from the cores. A charge counts only where our own test finds its carriers bound to the defect, and not spread through the cell or along a core. A carrier that only a hybrid's own relaxation would trap is missed.", "search": "At the core the learned potential PET-MAD made 63 relaxations, from unlike sites and from random leaps. At each charge of the main search another learned potential relaxed 42 starts. DFT relaxed 19 structures: the lowest of those and some sites picked for their strain or bonding, and at other charges its own lowest and some with a bond opened. The perfect crystal was searched likewise, with 3 in DFT.", "known_errors": "This kind of calculation missed its small check against measurements. In Si, r²SCAN binds neutral O 44% and neutral B 90% more strongly than measured, and neutral Au 53% more weakly, though measurements average over sites. A weaker check of sites, mostly against images of nitride alloys, passed with 9 of 10: in eight cases in GaN, AlN and diamond (four from one experiment) r²SCAN puts the solute on the observed side of the core, as its size alone would, and in GaN it picks the dislocation that gathers more Al, but not the one that gathers more Mg. Binding energies in other hosts, and the charge levels, are unchecked. In 15 repeats, a cell with 1.8 times the atoms changed r²SCAN's binding by 0.025 eV (3%) on average, and by up to 0.08 eV (20%) for a charged dopant in GaAs. In 5, a longer line changed it by 0.016 eV (1%) on average. In 29 random cases, two searches from different seeds, one twice as wide and neither with exchanges of atoms, gave main values within 0.05 eV in 25. For a vacancy and an interstitial in SiC they differed by 0.6 and 0.7 eV (19 and 66%). In 6 cases the energy at some charge differed by over 0.1 eV, so the other charges and the levels are less sure. On 67 bindings in 14 semiconductors, r²SCAN in VASP differed by 0.024 eV (2%) on average, and at most by 0.18 eV (43%), for Cu in InP. That leaves out five in which VASP ended in another spin state, and those in which it gave no value. In 58 tests of r²SCAN, PBEsol and RPBE on small cells, these settings gave forces within 0.5% of those at 600 eV with the default cores.", "charge": {"at_the_core": 1, "in_the_perfect_crystal": 1}, "binding_energy_eV": {"r²SCAN": 0.41, "HSE06": 0.39, "dielectric-dependent r²SCAN hybrid": 0.41}, "agreement": "All find attraction. They span 0.02 eV, or 5% of their mean size.", "by_charge": {"+1": {"r²SCAN at the core": "4 Si at 2.63–2.69 Å, 0.0 μB", "r²SCAN in the perfect crystal": "4 Si at 2.62 Å, 0.0 μB", "binding_eV": {"r²SCAN": 0.41, "HSE06": 0.39}}, "0": {"r²SCAN at the core": "4 Si at 2.59–2.79 Å, 1.0 μB", "r²SCAN in the perfect crystal": "leaves electrons in a band"}, "−1": {"r²SCAN at the core": "4 Si at 2.59–2.79 Å, 0.0 μB", "r²SCAN in the perfect crystal": "leaves electrons in a band"}, "−3": {"r²SCAN at the core": "leaves electrons in a band", "r²SCAN in the perfect crystal": "not calculated"}}, "charge_levels": {"about": "Transitions between the charges that count, in eV above the perfect crystal's valence edge, so with no shallow, hydrogen-like ones. HSE06 has only the charges that r²SCAN makes stable in or near its gap, at the core or in the crystal. The core's are given only within the window in which the clean core stays neutral, as judged by the clean array's bands and by opening a bond to trap two carriers.", "r²SCAN": {"crystal's_gap": 0.77, "in_the_perfect_crystal": "none found", "window": [0.21, 0.57], "at_the_core": {"+1/0": 0.47}, "binding_eV_with_the_Fermi_level_at_the_window's_ends": [0.41, 0.53]}, "HSE06": {"crystal's_gap": 1.15, "in_the_perfect_crystal": "none found", "window": [0.22, 0.95], "at_the_core": {"+1/0": 0.8, "0/−1": 0.92}, "binding_eV_with_the_Fermi_level_at_the_window's_ends": [0.39, 0.57]}}, "by_place": {"about": "r²SCAN's binding at each unlike place that it relaxed, with the charge +1 there and in the perfect crystal.", "columns": ["x from the core's middle (Å)", "y", "the clean site's volume (% over the crystal's)", "nearest atoms", "binding (eV)"], "rows": [[-2.8, -0.3, 4.8, "4 Si at 2.63–2.69 Å", 0.41], [0.7, -2.7, 4.9, "4 Si at 2.63–2.69 Å", 0.41], [0.7, -0.5, 4.7, "4 Si at 2.61–2.82 Å", 0.39], [0.7, -0.5, 4.5, "4 Si at 2.60–2.81 Å", 0.39], [2.7, 2.7, 2.0, "4 Si at 2.59–2.77 Å", 0.32], [2.7, 2.6, 1.9, "4 Si at 2.57–2.76 Å", 0.31], [-9.4, -9.8, 0.1, "4 Si at 2.62–2.63 Å", 0.03, "between the dislocations"], [-4.1, 0.5, -3.7, "4 Si at 2.58–2.67 Å", -0.04]]}, "structures_in_r²SCAN": {"about": "Of the main states. Atoms are given in Å from the guest, with z along the line, and at the core y normal to {111}. The crystal's nearest neighbours are 2.36 Å apart. A Löwdin charge depends on its basis, and suits only a comparison of the two places.", "clean_core": {"period_ang": 7.7, "in_7.70_ang_of_line": {"rings_of_3_4_5_or_7_atoms": {"5": 4, "7": 8}, "atoms_without_their_four_usual_neighbours": {}}, "shortest_and_longest_bonds_ang": {"Si–Si": [2.29, 2.52]}, "least_and_greatest_bond_angle_deg": [92, 126]}, "at_the_core": {"ang_from_the_core's_middle": 2.8, "clean_site's_Voronoi_volume_percent_over_the_crystal's": 4.8, "clean_site's_neighbours": {"Si": 4}, "electron's_potential_energy_at_the_clean_site_over_the_far_atoms'_eV": -0.12, "nearest_atoms": "4 Si at 2.63–2.69 Å", "ang_off_its_site": 0.05, "host_atoms_that_moved_over_0.3_bonds": 0, "Lowdin_charge_e": 0.27, "moment_added_to_the_cell_muB": 0.0, "charge_correction_eV": 0.06, "atoms": ["Bi 0.00 0.00 0.00", "Si -1.26 0.85 2.15", "Si -1.42 0.87 -2.09", "Si 2.25 0.99 -1.09", "Si 0.06 -2.60 0.71", "Si 1.25 -3.20 -1.15", "Si 3.62 -0.23 0.38", "Si -0.12 -0.04 -3.76", "Si -1.25 3.16 1.66", "Si -2.21 -3.20 0.53", "Si 2.12 3.26 -0.68", "Si -3.52 -0.05 -1.83", "Si 0.05 -2.37 -3.18", "Si -3.42 -0.05 2.05", "Si -0.14 -0.05 4.04", "Si -1.26 3.21 -2.24", "Si 2.00 0.89 -3.55", "Si 1.00 3.83 1.39"]}, "in_the_perfect_crystal": {"nearest_atoms": "4 Si at 2.62 Å", "ang_off_its_site": 0.0, "host_atoms_that_moved_over_0.3_bonds": 0, "Lowdin_charge_e": 0.31, "moment_added_to_the_cell_muB": 0.0, "charge_correction_eV": 0.07, "atoms": ["Bi 0.00 0.00 0.00", "Si 1.24 -0.88 -2.14", "Si 1.24 -0.88 2.14", "Si -2.47 -0.88 0.00", "Si 0.00 2.62 0.00", "Si -0.01 0.01 -3.91", "Si -0.01 0.01 3.91", "Si -3.39 0.01 -1.97", "Si -3.39 0.01 1.97", "Si -2.25 -3.21 0.00", "Si -1.13 3.19 -1.97", "Si -1.13 3.19 1.97", "Si 3.40 0.01 -1.95", "Si 1.13 -3.21 -1.95", "Si 2.27 3.19 0.00", "Si 3.40 0.01 1.95", "Si 1.13 -3.21 1.95"]}}, "run_times": ["r²SCAN relaxation of the host alone in the dipole's cell, with a search for lower electronic states, in our DFT code (576 atoms): 301 s on 32 vCPUs (AMD EPYC).", "a search of a defect's sites and shapes, with the learned potential PET-MAD, 2 runs (576 atoms): 160 to 228 s each on 16 vCPUs (AMD EPYC).", "r²SCAN relaxation of the defect in the dipole's cell, with a search for lower electronic states, in our DFT code, 19 runs (576 atoms): 26 to 76 s each on one H100.", "relaxations with a learned potential, and not DFT, 7 runs (576 atoms): 2 to 7 s each on one shared H100.", "HSE06 single point of the defect in the dipole's cell, with a search for lower electronic states, in our DFT code, 3 runs (576 atoms): 48 to 60 s each on one H100.", "HSE06 single point of the host alone in the dipole's cell, with a search for lower electronic states, in our DFT code (576 atoms): 44 s on one H200.", "r²SCAN relaxation of carriers that the clean core traps, in the dipole's cell, with a search for lower electronic states, in our DFT code, 2 runs (576 atoms): 362 to 719 s each on 32 vCPUs (AMD EPYC).", "dielectric-dependent r²SCAN hybrid single point of the defect in the dipole's cell, with a search for lower electronic states, in our DFT code (576 atoms): 69 s on one H100.", "dielectric-dependent r²SCAN hybrid single point of the host alone in the dipole's cell, with a search for lower electronic states, in our DFT code (576 atoms): 59 s on one H200.", "r²SCAN relaxation of the host alone in the perfect supercell, with a search for lower electronic states, in our DFT code (576 atoms): 321 s on 32 vCPUs (AMD EPYC).", "r²SCAN relaxation of the defect in the perfect supercell, with a search for lower electronic states, in our DFT code, 3 runs (576 atoms): 30 to 76 s each on one H100.", "HSE06 single point of the defect in the perfect supercell, with a search for lower electronic states, in our DFT code (576 atoms): 53 s on one H100.", "HSE06 single point of the host alone in the perfect supercell, with a search for lower electronic states, in our DFT code (576 atoms): 47 s on one H100.", "dielectric-dependent r²SCAN hybrid single point of the defect in the perfect supercell, with a search for lower electronic states, in our DFT code (576 atoms): 66 s on one H100.", "dielectric-dependent r²SCAN hybrid single point of the host alone in the perfect supercell, with a search for lower electronic states, in our DFT code (576 atoms): 56 s on one H200."]}